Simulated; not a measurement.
{"formula": "RbF", "space_group": "Fm-3m", "property": "relaxed structure and ground state", "method": {"name": "r²SCAN+D4", "program": "dft", "in_general": "The crystal is relaxed with density functional theory in a plane-wave PAW code, using r²SCAN+D4, with spin. That is r²SCAN, a meta-GGA functional, with the D4 correction for dispersion forces. DFT starts from a learned potential's guess (PET-MAD or PET-OMat) where that lies near the starting structure, and from the starting structure too where the guess goes far. A few collinear magnetic orders are tried wherever a moment survives, and the relaxation keeps the starting symmetry unless such an order lowers it. All this is at 0 K, for perfectly ordered crystals, without zero-point energy, spin–orbit coupling or a Hubbard U. D4 adds an attraction between pairs of atoms, whose strength goes by their elements, their numbers of neighbours and their estimated charges, and a term for triples. For many elements the pairs' strength can change abruptly with the number of neighbours, which put steps of up to 40 meV per atom in the energies of their measured crystals as we scaled the cells. Such steps turned up with Be, Na, Mg, K, Ca, Cr, Mn, Fe, Co, Ni, Rb, Sr, Tc, Ru, Pd, In, Sn, Cs, Ba, Eu, Re, Os, Tl and Pb, though seldom with some of them. Smaller ones, of up to about 7 meV per atom, also turned up with some of the other elements, most often Mo and W."}, "notes": ["The dispersion term of r²SCAN+D4 can change abruptly with an atom's number of neighbours. As we scaled measured crystals' cells, this put steps of up to 11 meV per atom in the energies of some with Rb. We didn't check this crystal or its elements' references for such a step. One could make its cell and energy wrong."], "structure": {"cell": {"a": 5.623}, "sites": [["Rb", "4a", 0, 0, 0], ["F", "4b", 0.5, 0.5, 0.5]], "relaxed_in": "r²SCAN+D4", "starting_structure": "a measured one from the Crystallography Open Database", "before_relaxation": {"space_group": "Fm-3m", "cell": {"a": 5.64}, "sites": [["Rb", "4a", 0, 0, 0], ["F", "4b", 0.5, 0.5, 0.5]]}}, "values": {"volume_Å3_per_atom": 22.22, "density_g_per_cm3": 3.9, "formation_energy_eV_per_atom": -2.887, "band_gap_eV": 6.4, "least_direct_gap_eV": 6.51, "magnetic_order": "none"}, "measured": ["Measured at an unlisted temperature: a = 5.640 Å (Wyckoff, Crystal Structures, volume 1, 1963; COD 9008708). The relaxed volume is 0.9% smaller."], "notes_on_the_results": {"notes": ["Relaxed RbF: space group Fm-3m, 2 atoms in the primitive cell, 22.22 Å³ per atom, 3.90 g/cm³", "Neighbours: Rb has 6 F at 2.81 Å [RbF₆ octahedron]. F has 6 Rb at 2.81 Å. The shortest Rb–Rb distance is 3.98 Å.", "Formation energy: −2.887 eV per atom, from bcc Rb (space group Im-3m) and F₂ molecules.", "Magnetism: no moments survive from a start with parallel spins.", "Band gap (r²SCAN+D4): 6.40 eV, indirect, from X to Γ. The least direct gap is 6.51 eV, at Γ."]}, "run_times": {"this_calculation": ["r²SCAN+D4 single point, 2 runs (2 atoms): 1 s (1,024 k-points) and 2 s (6×6×6 k-mesh, spin-polarised) on 4 vCPUs (Intel Xeon).", "r²SCAN+D4 relaxation (2 atoms, 6×6×6 k-mesh, 2 steps): 2 s on 4 vCPUs (Intel Xeon).", "r²SCAN+D4 single point with band energies, 2 runs (2 atoms, 6×6×6 k-mesh): 1 s (bands at 68 k-points) and 1 s (bands at 12 k-points) on 4 vCPUs (Intel Xeon).", "Together these used 28 vCPU-seconds."]}}